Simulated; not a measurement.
{"formula": "Sr3Ti2VO8", "space_group": "P-3m1", "property": "magnetic ordering temperature, exchange couplings and magnons", "method": {"name": "r²SCAN+U (U = 1.4 eV on Ti and 1 eV on V) fit to collinear orders' energies, with a classical Monte Carlo", "program": "The DFT code and UppASD 6.0.2", "known_error": "On oxides and fluorides with a U it was mostly too low, and came within a quarter of the measured ordering temperature for 7 of 9 in our first test but only 1 of 11 in a second, where it gave 0.1 to 2 times the measured one, and it was far too high for a ferromagnetic iodide."}, "notes": ["These values belong to the calculated collinear order, which may well not be the real one, and another order would have others.", "The couplings are from the energies of collinear orders, with the relaxed crystal held. 6 runs were made, in cells of up to 28 atoms. The k-meshes have 24 to 36 points.", "They are fitted to E = −Σ J e·e over pairs of unit vectors, so a positive J favours parallel spins. There are 3 couplings, out to 9.1 Å, which take in those of longer bonds. They have as many terms as there are energies, so nothing tests the fit.", "The model leaves out anisotropy, which can hold a collinear order against a small gain.", "The Curie–Weiss temperature is much rougher than an ordering temperature, and can have the wrong sign where couplings compete.", "A coupling's neighbours are the number of such pairs that an atom of its first site has, on average.", "With the same couplings, quantum spins S would have mean-field and Curie–Weiss temperatures (S + 1)/S times as large as these classical ones.", "With a U the couplings and magnons may still be too strong. Classical spins order too low, which can hide that in the temperature.", "The remaining notes are on the crystal's structure and ground state.", "In our tests on oxides, the gap in r²SCAN with a U missed measured ones by 0.5 eV on average, and was about as often too wide as too narrow.", "r²SCAN+U can choose the wrong magnetic order, or give one to a crystal that really has none."], "caution": "Some of these results are doubtful; see the notes after them.", "values": {"neel_temperature_K": null, "mean_field_temperature_K": null, "curie_weiss_temperature_K": -44, "model_keeps_the_order": false, "magnon_bandwidth_meV": null, "mean_spins_with_what_they_induce_μB": {"V": 3.0}, "chief_couplings": [{"pair": "V–V", "distance_Å": 5.65, "neighbours": 6, "spins": "67% opposed", "J_meV": -1.75}, {"pair": "V–V", "distance_Å": 7.18, "neighbours": 2, "spins": "opposed", "J_meV": -0.21}, {"pair": "V–V", "distance_Å": 9.14, "neighbours": 12, "spins": "33% opposed", "J_meV": -0.03}]}, "structure": {"cell": {"a": 5.649, "c": 7.18}, "sites": [["Sr", "1a", 0, 0, 0], ["Sr", "2d", "1/3", "2/3", 0.3624], ["Ti", "2d", "1/3", "2/3", 0.7946], ["V", "1b", 0, 0, 0.5], ["O", "2d", "1/3", "2/3", 0.0425], ["O", "6i", 0.1656, 0.8344, 0.6847]], "relaxed_in": "r²SCAN+U (U = 1.4 eV on Ti and 1 eV on V)", "starting_structure": "a calculated one from the Alexandria database"}, "ground_state": {"method": "r²SCAN+U", "program": "dft", "energy_above_hull_meV_per_atom": 92, "magnetic_order": "antiferromagnetic"}, "notes_on_the_results": {"notes": ["All of one atom's couplings add up to: V +3.79 meV. In such a sum each counts as positive where it favours this order. In the model, parallel spins lie 7.5 meV per spin above this order, with the structure held.", "Cooled in UppASD, the model ends in a spiral or canted state, 0.84 meV per spin below this order. That gain is 30.8% of the cooled state's energy. In that state the V–V pairs at 5.65 Å that are parallel in this order have a mean cosine of −0.50, and the V–V pairs at 5.65 Å that are opposed in this order have a mean cosine of −0.50.", "In a classical Monte Carlo (UppASD) the cooled state orders at 8.8 K, against 21 K in mean field. Since that state isn't the collinear order that was calculated, neither of its temperatures is given as a value.", "The remaining notes are on the crystal's structure and ground state.", "The lowest calculated mixture of competing phases rests on the fitted energy of V, with which that metal's compounds are usually off by 0.1 eV for each of its atoms, and seldom by over 0.3. Alloys and other metal-rich compounds of V are left out in r²SCAN+U, and one of them might lower the mixture."]}, "run_times": {"this_property": ["r²SCAN+U single point, 4 runs (28 atoms, 24 k-points, spin-polarised): 12 to 17 s each on 16 vCPUs (AMD EPYC), summing to 59 s.", "r²SCAN+U single point, 2 runs (28 atoms, 36 k-points, spin-polarised): 25 to 36 s each on 4 vCPUs (AMD EPYC).", "UppASD, classical Heisenberg Monte Carlo temperature scan with the model's ground state (2 spins and 20 couplings per cell, supercells of some thousands of spins): 42 s on 16 vCPUs (AMD EPYC).", "Together these used 31 vCPU-minutes."]}}